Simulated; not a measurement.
{"formula": "TiNbSnB", "space_group": "P-6m2", "property": "optical response and colour of a metal", "method": {"name": "r²SCAN", "program": "dft", "known_error": "In our tests on 21 metals, its reflectance near 633 nm missed the measured one by 4 percentage points in the median, but by 19 to 28 in copper, TiN and AuAl₂, and in an earlier test by 38 in VN."}, "notes": ["The spectrum is that of independent particles, without local fields or spin–orbit coupling. The free electrons' damping isn't calculated, but taken as 0.1 eV. The transitions between bands are smeared by 0.1 eV, and their lifetimes, which would smooth peaks and dips, are left out.", "A reflectance is a flat surface's at normal incidence, and the colour is that of its mirror reflection in daylight. They and ε are means over polarisations. The film is free-standing and has that mean ε, and the sunlight is AM1.5G. The sphere is far smaller than the wavelength, and a value for a range is a mean over photon energy. The dip is the lowest clear local minimum from 390 to 750 nm, and its place is only rough.", "The lowest plasmon is taken as the first energy at which ε₁ rises through zero with an ε₂ under 2, or under 5 if that zero is sharp. The strongest peak of energy loss can lie far higher. Over 8 eV ε₁ often grazes zero, so the plasmon can be many eV wide, and another zero could have counted. Its energy hasn't been tested against measurement."], "structure": {"cell": {"a": 3.259, "c": 14.018}, "sites": [["Ti", "2g", 0, 0, 0.3363], ["Nb", "2h", "1/3", "2/3", 0.1643], ["Sn", "1a", 0, 0, 0], ["Sn", "1d", "1/3", "2/3", 0.5], ["B", "2i", "2/3", "1/3", 0.2532]], "relaxed_in": "r²SCAN", "starting_structure": "a calculated one from the Open Quantum Materials Database"}, "values": {"unscreened_plasma_energy_of_free_electrons_eV": 3.52, "least_unscreened_plasma_energy_over_polarisations_eV": 1.91, "polarisation_of_plasmon_and_onset": "across c", "lowest_plasmon_eV": 18.4, "interband_onset_eV": null, "reflectance_percent": {"450 nm": 51, "550 nm": 50, "633 nm": 48, "650 nm": 47}, "permittivity_at_633_nm": {"ε1": 11, "ε2": 19}, "dip_in_reflectance": {"wavelength_nm": 700, "reflectance_percent": 46}, "interband_ε2": {"0.5 eV": 53, "0.75 eV": 37, "1 eV": 29, "1.25 eV": 23, "1.5 eV": 19, "2 eV": 20, "3 eV": 19, "5 eV": 14}, "colour_CIELAB": {"L*": 76, "a*": -3, "b*": 0, "C*": 3}, "sunlight_absorbed_by_an_opaque_piece_percent": 47, "daylight_through_a_10_nm_film_percent": 20, "width_of_hyperbolic_range_eV": 0.0, "absorption_of_a_small_sphere_in_water_um2_per_um3": {"400 to 700 nm": 10, "700 to 1350 nm": 5.7}, "mean_interband_ε2_from_800_to_2500_nm": 31}, "ground_state": {"method": "r²SCAN", "program": "dft", "energy_above_hull_meV_per_atom": 72, "magnetic_order": "none"}, "notes_on_the_results": {"notes": ["The free electrons' plasma energy is 3.52 eV (4.1 across c and 1.9 along c). The plasmon is given for light polarised across c, where the crystal conducts best. That polarisation's ε₁ first rises through zero at 1.22 eV, but with an ε₂ of 26 that is too damped to count as a plasmon. The lowest zero that is sharp, or has little loss, is the plasmon at 18.40 eV.", "Up to 8 eV, the mean ε₂ of the transitions between bands has a local peak of 24 at 2.4 eV. For light polarised across c, the ε₂ of the transitions between bands is already over 1 at 0.3 eV, the lowest energy that is looked at, so no onset is given. A clear window, in which it stays under 1 just above the plasmon, is looked for only where the plasmon lies under 5 eV.", "At 633 nm, depending on the polarisation, it reflects 50% across c and 43% along c, a contrast of 7 points.", "The absorption of a small sphere of it in water has no strong, clear peak between 0.5 and 5 eV, but rises to 39 μm² per μm³ by 5 eV. The sphere's plasmon needs ε₁ near −3.5 and a small ε₂.", "From 3.72 eV to 4.27 eV, ε₁ is negative for one polarisation and positive for another, and that is the widest of several such stretches. But to count as hyperbolic it has to be larger in size than ε₂ in both, and no such range is 0.05 eV wide. Within that stretch it comes nearest at 4.04 eV, where ε is −2.7 + 15i across c and 3.8 + 16i along c."]}, "run_times": {"this_property": ["r²SCAN single point with independent-particle optics (8 atoms, 507 k-points, 103 bands, k·p interpolation between the k-points): 69 s on 4 vCPUs (AMD EPYC)."]}}